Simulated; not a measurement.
{"molecule": "Al(vinyl)Cl", "what": "The cross section and rate for the ionisation of chloro(vinyl)aluminium by electrons, with its polarisability, in the gas", "formula": "C2H3AlCl", "ligands": {"vinyl": "vinyl"}, "about": "Each species is calculated as one molecule in vacuum, in its lowest form found. Molecules are chosen to fill series, and some have never been made.", "series": ["The ions of M(vinyl)Cl, in the gas", "The ions of AlClX, in the gas", "The ions of Al(vinyl)X, in the gas", "The ions of Al(vinyl)₂₋ₙClₙ, in the gas", "The ions of Al(vinyl)Clₙ, in the gas"], "method": {"structure": "The lowest form found of the neutral, a doublet, from starts that the learned potential OrbMol-v2 proposed. It was relaxed in ωB97X-D3(BJ), in PySCF.", "cross_section": "The binary-encounter-Bethe (BEB) model of Kim and Rudd (Phys. Rev. A 50, 3954), a formula with no fitted constant, on the binding and kinetic energies of Hartree–Fock orbitals from PySCF 2.15.1. Those are in def2-TZVP. The level with the largest share (96%) of the orbital that ωB97X-D3(BJ)'s ion lacks is moved to ωB97M-V's vertical ionisation energy, as is any that lies above that, and the others keep Hartree–Fock's energies, which are often too deep. The rates depend strongly on those levels, so they're rougher than the peak. It's the total over all the ions that a collision gives, but leaves out excitation followed by autoionisation. Orbitals of like energies are listed together. Atoms beyond Ne have that basis uncontracted, and SBKJC core potentials, after Huo and Kim (Chem. Phys. Lett. 319, 576). Ionisation from those cores is left out.", "on_G₀W₀'s_levels": "The same sum, on ωB97X-D3(BJ)'s orbitals in that basis, with their binding energies from PySCF's G₀W₀ (density-fitted, by analytic continuation), and with no level moved. Each estimates a band of the photoelectron spectrum, without spin–orbit coupling, though beyond about 20 eV a real band often breaks up into satellites. Levels that DFT puts deeper than 40 eV only keep DFT's energies, and are marked so. A level's make-up is Löwdin's, in the free atoms' orbitals. Each spin has levels of its own, which only roughly stand for the ion's multiplets.", "dipole_and_polarisability": "ωB97M-V without its VV10 term, in PySCF, with all electrons in x2c-TZVPPall and diffuse functions. The polarisability is the electronic part alone, from the dipole in small static fields."}, "checks_against_measurements": ["On 13 measured peak cross sections of main-group molecules (etchants, CO2 and halides of Si, Ga, Ge and Sn), BEB on Hartree–Fock's levels is off by a mean of 1.54 Å² (20.6%), and it misses the limits that were set beforehand (20% in values, 50% in their differences, and 85% of those with the right sign). Its mean signed error is -9.8%, and its largest is 3.71 Å². Its differences between related molecules are 38% off, and 10 of the 11 that are clearly not zero have the right sign. On those 13, BEB on G₀W₀'s levels is off by 22.7%, and misses the limits too. On 7 more (alcohols, oxides of nitrogen and C2H2), which are too few to judge, the two are off by 12.5% and 20.6%, or 16.1% and 19.5% with a rough value for SiMe4.", "The rates, and the cross sections away from the peak, aren't checked.", "On 240 measured photoelectron bands up to 20 eV, of 50 small closed-shell molecules with no metal (matched in order), G₀W₀ is off by a mean of 0.24 eV (1.6%) and at most 1.0 eV, which passes the limit of 3% that was set beforehand. On 58 measured first bands of closed shells, many with heavy atoms, G₀W₀ is off by a mean of 0.15 eV (1.3%) and at most 0.5 eV, which passes the limit of 3% that was set beforehand. Radicals' aren't checked.", "On 16 measured polarisabilities (of hydrides, halides, three metallocenes and OsO4), ωB97M-V is off by a mean of 0.31 Å³ (3.6%), which passes the limit of 6% that was set beforehand, as do its trends. It had no case like this one, so this counts as unchecked."], "vertical_ionisation_energy_eV": {"ωB97M-V": 7.73, "PBE0-D3(BJ)": 7.91, "r²SCAN-D4": 7.92, "B2GP-PLYP-D3(BJ)": 7.84, "CCSD(T)": 7.85}, "Hartree–Fock_orbitals_[binding_eV,kinetic_eV,electrons]": [[8.6, 15.1, 1, "moved to the ionisation energy"], [10.6, 25.1, 2], [11.7, 26.1, 1], [12.4, 25.3, 1], [12.5, 22.3, 4], [14.4, 21.8, 1], [14.9, 22.3, 1], [15.6, 31.6, 1], [15.9, 30.5, 1], [17.4, 24.8, 2], [21.1, 33.0, 2], [28.1, 39.9, 2], [29.1, 14.8, 2], [305.6, 435.9, 4]], "BEB_cross_section_Å²": {"8 eV": 0.0486, "10 eV": 0.426, "12 eV": 0.958, "15 eV": 2.47, "20 eV": 5.13, "30 eV": 8.54, "50 eV": 11.0, "70 eV": 11.2, "100 eV": 10.6, "200 eV": 8.05, "500 eV": 4.56, "1000 eV": 2.73}, "its_peak": {"eV": 64, "Å²": 11.3}, "BEB_rate_coefficient_for_Maxwellian_electrons_m³_per_s": {"kT = 2 eV": {"value": 5.9e-16, "with_the_methods'_highest_and_lowest_ionisation_energies": [5.4e-16, 5.9e-16]}, "kT = 3 eV": {"value": 3.6e-15, "with_the_methods'_highest_and_lowest_ionisation_energies": [3.5e-15, 3.6e-15]}, "kT = 5 eV": {"value": 2e-14, "with_the_methods'_highest_and_lowest_ionisation_energies": [1.9e-14, 2e-14]}, "kT = 10 eV": {"value": 9e-14, "with_the_methods'_highest_and_lowest_ionisation_energies": [8.8e-14, 9e-14]}}, "on_G₀W₀'s_levels": {"G₀W₀_levels_[binding_eV,kinetic_eV,electrons,make-up]": [[8.2, 16.4, 1, "38% Al 3p, 33% Al 3s"], [10.6, 26.9, 2, "92% C 2p"], [11.2, 26.4, 1, "48% C 2p"], [11.7, 25.9, 1, "42% C 2p, 26% Cl 3p"], [12.0, 22.2, 4, "88% Cl 3p"], [13.9, 23.7, 2, "52% Cl 3p, 20% C 2p"], [14.5, 30.2, 2, "56% C 2p"], [16.1, 24.6, 2, "66% C 2p, 22% H 1s"], [19.1, 33.8, 2, "33% C 2s, 30% H 1s"], [24.3, 40.7, 2, "64% C 2s"], [24.7, 14.7, 2, "83% Cl 3s"], [279.7, 435.4, 4, "99% C 1s", "DFT's"]], "BEB_cross_section_Å²": {"10 eV": 0.279, "12 eV": 0.814, "15 eV": 2.57, "20 eV": 5.5, "30 eV": 9.25, "50 eV": 11.8, "70 eV": 12.0, "100 eV": 11.3, "200 eV": 8.58, "500 eV": 4.85, "1000 eV": 2.89}, "its_peak": {"eV": 64, "Å²": 12.1}, "BEB_rate_coefficient_for_Maxwellian_electrons_m³_per_s": {"kT = 2 eV": 5e-16, "kT = 3 eV": 3.5e-15, "kT = 5 eV": 2e-14, "kT = 10 eV": 9.6e-14}, "agreement": "Its first level, at 8.21 eV, is 6% above ωB97M-V's vertical ionisation energy. Its peak is 7% above that on Hartree–Fock's levels, and its rate at kT = 3 eV is 3% below theirs."}, "in_ωB97M-V": {"dipole_moment_D": 1.97, "mean_polarisability_Å³": 11.2}, "atoms_in_ωB97X-D3(BJ)_Å": "Al 0.000 0.000 0.000; C -0.608 1.823 2.115; C -1.120 0.858 1.348; H 0.424 2.149 2.012; H -1.193 2.331 2.880; H -2.162 0.580 1.505; Cl 1.987 0.727 -0.092", "run_times": ["ωB97X-D3(BJ) relaxations of a neutral species, with its vibrations, and its single points in four functionals and with spin–orbit coupling, and its ions at that structure, its Hartree–Fock orbitals and its dipole in small fields, in PySCF (7 atoms): 360 s on 4 vCPUs (AMD EPYC).", "ωB97X-D3(BJ) single points of a neutral and its cation, with the neutral's Hartree–Fock orbitals and G0W0 levels, in PySCF (7 atoms): 58 s on 4 vCPUs (Intel Xeon)."]}